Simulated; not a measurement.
{"formula": "La4Zr3O12", "space_group": "P-1", "property": "lattice thermal conductivity", "of": {"temperature_K": 600}, "method": {"name": "the phonons' Boltzmann equation with three-phonon, four-phonon and isotope scattering, and wave-like tunnelling between branches, on forces from r²SCAN", "program": "The DFT code, phono3py 4.13 and FourPhonon 1.3, with our own scripts for the force constants", "known_error": "In our test of r²SCAN near 300 K on 7 crystals with such strongly damped phonons, it was typically a factor of 1.4 from the measured value, and mostly too low."}, "notes": ["The crystal is taken as perfectly ordered, and any mixing of its elements on one kind of site, as in a solid solution, would usually lower the conductivity, and greatly if their masses differ widely.", "The conductivity is a mean over directions, for the perfect lattice as it is at 0 K, whether or not that survives to this temperature.", "The force constants were fitted to the forces in 142 randomly displaced supercells, with Born charges found by perturbation theory with r²SCAN.", "The strongest bonds set the cubic forces' share, which says little of a loosely held atom.", "The carriers' medians are weighted by the heat that each mode carries, and that of the free path needn't be the product of the other two. These medians follow whichever modes still carry the heat, so more scattering can raise them.", "Branches are counted from the lowest at each wavevector.", "The phonons' mesh has 343 wavevectors, and a listed mode's share of the heat is that of all its equivalent wavevectors together. The modes nearest Γ also stand for the longer waves that the mesh misses, so their shares, and those of the lowest frequencies, depend on the mesh.", "Tunnelling between branches is in the conductivity, and is left out of the shares of the heat and of the medians.", "The grains' walls are taken to scatter every phonon. The values by axis within one grain have the bulk crystal's tunnelling.", "An element's sites are numbered in the order in which the structure lists them.", "Wavevectors q are in the reciprocal axes of the conventional cell.", "The remaining notes are on the crystal's structure and ground state.", "The gap in r²SCAN is typically 20 to 30% too narrow, by our tests."], "caution": "Some of these results are doubtful; see the notes after them.", "values": {"conductivity_W_per_m_K": 2.5, "conductivity_by_axis_W_per_m_K": {"a": 2.5, "b": 2.7, "c": 2.3}, "principal_conductivities_W_per_m_K": [2.2, 2.5, 2.8], "isotopically_pure_conductivity_W_per_m_K": 2.5, "conductivity_in_100_nm_grains_W_per_m_K": 2.1, "conductivity_by_axis_within_one_100_nm_grain_W_per_m_K": {"a": 2.0, "b": 2.3, "c": 1.9}, "frequency_below_which_heat_is_carried_in_100_nm_grains_cm-1": {"50%": 64, "90%": 200}, "percent_of_heat_by_the_lowest_three_branches_in_100_nm_grains": 67, "lattice_thermal_diffusivity_mm2_per_s": 0.97, "isochoric_heat_capacity_MJ_per_m3_K": 2.61, "heat_carriers": {"median_free_path_nm": 19, "median_speed_km_per_s": 3.0, "median_lifetime_ps": 5.5, "percent_of_heat_capacity_that_carries_half_the_heat": 0.49}, "frequency_below_which_heat_is_carried_cm-1": {"50%": 56, "90%": 169}, "percent_of_heat_by_frequency_cm-1": {"0 to 50": 44, "50 to 100": 34, "100 to 150": 10, "150 to 200": 4, "200 to 250": 2, "250 to 300": 1, "300 to 350": 2, "over 350": 3}, "percent_of_heat_by_branch": {"1": 25, "2": 29, "3": 20, "4": 3, "5": 2, "6": 2, "7 to 57": 19}, "modes_that_carry_the_most_heat": [{"branch": 3, "at": "q = (1/7, 0, 0)", "equivalent_wavevectors": 2, "frequency_cm-1": 47, "speed_km_per_s": 6.1, "lifetime_ps": 11, "percent_of_heat": 3.4}, {"branch": 3, "at": "q = (0, 1/7, 0)", "equivalent_wavevectors": 2, "frequency_cm-1": 49, "speed_km_per_s": 6.4, "lifetime_ps": 9.2, "percent_of_heat": 3.2}, {"branch": 1, "at": "q = (1/7, 0, 0)", "equivalent_wavevectors": 2, "frequency_cm-1": 25, "speed_km_per_s": 3.3, "lifetime_ps": 29, "percent_of_heat": 2.8}, {"branch": 2, "at": "q = (1/7, 0, 0)", "equivalent_wavevectors": 2, "frequency_cm-1": 27, "speed_km_per_s": 3.7, "lifetime_ps": 22, "percent_of_heat": 2.6}, {"branch": 3, "at": "q = (0, 0, 1/7)", "equivalent_wavevectors": 2, "frequency_cm-1": 43, "speed_km_per_s": 5.8, "lifetime_ps": 8.5, "percent_of_heat": 2.4}, {"branch": 3, "at": "q = (1/7, −1/7, 0)", "equivalent_wavevectors": 2, "frequency_cm-1": 64, "speed_km_per_s": 6.5, "lifetime_ps": 6.5, "percent_of_heat": 2.3}, {"branch": 2, "at": "q = (0, 1/7, 0)", "equivalent_wavevectors": 2, "frequency_cm-1": 28, "speed_km_per_s": 3.8, "lifetime_ps": 18, "percent_of_heat": 2.1}, {"branch": 1, "at": "q = (0, 0, 1/7)", "equivalent_wavevectors": 2, "frequency_cm-1": 21, "speed_km_per_s": 2.9, "lifetime_ps": 26, "percent_of_heat": 1.8}], "heat_capacity_weighted_anharmonic_linewidth_percent_of_frequency": 5.7, "cubic_forces_at_classical_thermal_displacements_percent_of_harmonic": 20, "four_phonon_percent_of_heat_carrying_phonons_scattering": 9, "tunnelling_percent_of_conductivity": 28}, "structure": {"cell": {"a": 6.545, "b": 6.63, "c": 6.856, "alpha": 99.53, "beta": 97.07, "gamma": 100.71}, "sites": [["La", "2i", 0.2941, 0.1359, 0.6011], ["La", "2i", 0.3801, 0.701, 0.871], ["Zr", "1a", 0, 0, 0], ["Zr", "2i", 0.1546, 0.5958, 0.3372], ["O", "2i", 0.006, 0.3111, 0.1427], ["O", "2i", 0.0803, 0.8875, 0.2807], ["O", "2i", 0.1611, 0.4363, 0.5769], ["O", "2i", 0.3059, 0.0599, 0.9381], ["O", "2i", 0.3943, 0.8055, 0.5568], ["O", "2i", 0.4108, 0.5848, 0.1891]], "relaxed_in": "r²SCAN", "starting_structure": "a guess, made by putting other elements into another crystal's structure, and relaxing or resizing it with learned potentials"}, "ground_state": {"method": "r²SCAN", "program": "dft", "energy_above_hull_meV_per_atom": 41, "magnetic_order": "none"}, "notes_on_the_results": {"notes": ["The direction of the lowest principal value lies 11° from c.", "The conductivity would be 7% higher without four-phonon scattering, and unchanged in the relaxation-time approximation.", "Our own correction for the longest sound waves, which phono3py's mesh samples poorly, gives 13% of the conductivity.", "Tunnelling isn't calculated again for the mean values without four-phonon scattering, with one isotope of each element and in grains, but is held at 0.72 W/(m K).", "By the fitted force constants, the lowest optical mode at Γ is 92 cm⁻¹, with 72% of its kinetic energy on La (59% on La2 and 13% on La1), 16% on Zr (16% on Zr2) and 12% on O; and the lowest mode of the waves that double the cell, at q = (0, 0, 1/2), is 54 cm⁻¹, with 49% of its kinetic energy on La (41% on La2), 27% on Zr (21% on Zr1) and 24% on O (16% on O1).", "At 600 K its phonons are strongly damped. Heat then also shifts their frequencies, which is left out, and can change the value by a third or more.", "A separate calculation of its harmonic spectrum, by frozen waves, found no imaginary mode at its own wavevectors.", "The remaining notes are on the crystal's structure and ground state.", "Learned potentials relaxed some other structures of this formula and put them higher, and DFT didn't calculate them, so one may still be lower."]}, "run_times": {"this_property": ["Drawing of randomly displaced supercells: 3 s on 4 vCPUs (AMD EPYC).", "r²SCAN single point, 112 runs: from 8 s (95 atoms, 2 k-points) to 36 s (95 atoms, 2×2×2 k-mesh) on 16 vCPUs (AMD EPYC), summing to 31 min.", "r²SCAN single point, 34 runs: from 21 s to 26 s (both of those: 57 atoms, 4 k-points) on 4 vCPUs (AMD EPYC), summing to 14 min.", "r²SCAN DFPT permittivity and Born charges with their ground state (19 atoms, 36 k-points, further k-points of its own for the field's response): 21 s on 16 vCPUs (AMD EPYC).", "phono3py and FourPhonon, phonon Boltzmann transport with three-phonon scattering and randomly sampled four-phonon processes, after a fit of force constants to given forces (19 atoms, 343 three-phonon q-points): 18 min on 16 vCPUs (AMD EPYC).", "Together these used 14 vCPU-hours."]}}